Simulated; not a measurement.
{"formula": "NaNbO2", "space_group": "P6_3/mmc", "property": "spin–orbit splittings at the band edges", "method": {"name": "r²SCAN with spin–orbit coupling", "program": "dft", "known_error": "In our tests on 11 semiconductors with no atom heavier than tellurium, r²SCAN's split-off energies were typically 5% under the measured ones (in Carrier and Wei, arXiv:cond-mat/0403409), while its gaps are usually too narrow, and its spin splittings have had only one test against measurement (Sakano et al., arXiv:1205.3005)."}, "notes": ["The bands, and so the gap, were made self-consistent with spin–orbit coupling, with no atom moved.", "The crystal has an inversion, which with time reversal keeps every level twofold, so no band's spins are split.", "Coordinates of k are in the reciprocal axes of the conventional cell.", "The remaining notes are on the crystal's structure and ground state.", "The gap in r²SCAN is typically 20 to 30% too narrow, by our tests."], "structure": {"cell": {"a": 2.957, "c": 11.507}, "sites": [["Na", "2a", 0, 0, 0], ["Nb", "2c", "1/3", "2/3", 0.25], ["O", "4f", "1/3", "2/3", 0.6367]], "relaxed_in": "r²SCAN", "starting_structure": "a measured one from the Crystallography Open Database"}, "values": {"r²SCAN_gap_without_the_coupling_eV": 1.72, "r²SCAN_gap_with_the_coupling_eV": 1.71, "valence_top_at": "Γ", "conduction_bottom_at": "near k = (0.08, 0.07, 0)", "valence_spin_splitting_meV": 0, "valence_spin_splitting_coefficient_α_eV_Å": 0, "conduction_spin_splitting_meV": 0, "conduction_spin_splitting_coefficient_α_eV_Å": 0}, "ground_state": {"method": "r²SCAN", "program": "dft", "energy_above_hull_meV_per_atom": 0, "magnetic_order": "none"}, "notes_on_the_results": {"notes": ["Without the coupling, neither edge is a threefold level that lies clear of the other bands, so no split-off energy is given."]}, "run_times": {"this_property": ["r²SCAN+SOC single point with band energies (8 atoms, 128 k-points, with a search for the band edges over many further k-points): 6 s on 16 vCPUs (AMD EPYC)."]}}